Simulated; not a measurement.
{"formula": "Ba2Sr3Al5Sn", "space_group": "P-6m2", "property": "orbital make-up of the electronic states", "method": {"name": "r²SCAN, with Löwdin's projections of the states", "program": "our DFT code", "known_error": "In our tests on 61 crystals, our DFT code and VASP agreed within 0.05 eV on a centre and 1 point on a share nine times in ten, but another choice of orbitals often changes a share by 10 to 60% of itself, and typically moves a centre by 0.1 eV, or by 0.3 for an early metal's d and 0.7 for a metal's p."}, "notes": ["Our DFT code projects the states on free atoms' orbitals, made orthogonal by Löwdin's method, and our own script averages over energy, so counts and shares are approximate.", "A shell's centre is the mean energy of the middle 80% of its filled states, over all its element's atoms, and its marks are the means around their 10% and 90% points. Its count includes its share of the bonds, so a formally empty shell has one too.", "Energies are from the Fermi level, and states are counted down to −17 eV. A shell may have gaps between its marks, so its centre is a mean and needn't be a level. Weight in a distant band can pull a mark far out, and the centre too.", "Densities of states are of both spins, and are converged to about 5%, except beside narrow peaks and in dips. Those at the Fermi level are averaged over about 0.1 eV, so beside a steep edge they take in its tail.", "The rest of the states lies in shells that aren't named, such as most elements' outer s, or in no orbital, as between the atoms. Most metals' empty p shells aren't projected on, so their neighbours' counts and shares take in part of that weight.", "The empty d shells of Ba and Sr are projected on for the shares, and not for the counts.", "The d shells of Ba and Sr are wide enough to take in part of the neighbours' states, so their weight at the Fermi level can be too high.", "These states are calculated without spin–orbit coupling, which would split Ba 5p and Sn 5p."], "structure": {"cell": {"a": 5.918, "c": 10.968}, "sites": [["Ba", "2g", 0, 0, 0.1972], ["Sr", "1c", "1/3", "2/3", 0], ["Sr", "2i", "2/3", "1/3", 0.3291], ["Al", "2h", "1/3", "2/3", 0.3163], ["Al", "3k", 0.1583, 0.8417, 0.5], ["Sn", "1e", "2/3", "1/3", 0]], "relaxed_in": "r²SCAN", "starting_structure": "a calculated one from the Open Quantum Materials Database"}, "values": {"filled_shells": {"Ba 5p": {"electrons_per_atom": 6.0, "centre_eV": -14.33, "lower_mark_eV": -14.4, "upper_mark_eV": -14.2}, "Al 3p": {"electrons_per_atom": 2.6, "centre_eV": -2.28, "lower_mark_eV": -6.1, "upper_mark_eV": -0.5}, "Sn 5s": {"electrons_per_atom": 1.7, "centre_eV": -6.57, "lower_mark_eV": -6.7, "upper_mark_eV": -5.9}, "Sn 5p": {"electrons_per_atom": 4.2, "centre_eV": -1.12, "lower_mark_eV": -1.9, "upper_mark_eV": -0.5}}, "states_at_the_fermi_level_per_eV_per_atom": 0.24, "mean_states_per_eV_per_atom_in_ranges_from_the_fermi_level": {"−1.5 to 0 eV": 0.66, "−0.3 to 0 eV": 0.37, "0 to 0.3 eV": 0.27, "0 to 1.5 eV": 0.51}, "shares_at_the_fermi_level_percent": {"Al 3p": 45, "Sr 4d": 26, "Ba 5d": 11, "Sn 5p": 8, "the rest": 9}, "states_at_the_fermi_level_per_eV_per_atom_of_its_element": {"Ba 5d": 0.14, "Sr 4d": 0.23, "Al 3p": 0.24, "Sn 5s": 0.005, "Sn 5p": 0.22}}, "ground_state": {"method": "r²SCAN", "program": "our DFT code", "energy_above_hull_meV_per_atom": 0, "magnetic_order": "none"}, "notes_on_the_results": {"notes": ["Within 1.5 eV of the Fermi level the density of states, per eV and atom and averaged over about 0.1 eV, is highest (1.04) at −1.30 eV. It stays above half of that from −1.78 to −0.48 eV, which reaches beyond those 1.5 eV. Within 1.5 eV of the Fermi level it is lowest (0.19) at +0.40 eV."]}, "run_times": {"this_property": ["Our DFT code, r²SCAN single point with density of states, 2 runs (11 atoms, 196 k-points, 1,014-point k-mesh for the density of states): 28 to 34 s each on 16 vCPUs (AMD EPYC).", "Of these, the runs added for the analysis of the shells (methods run: r²SCAN) used 7.5 vCPU-minutes.", "Of these, the runs added for the analysis of the Fermi level (methods run: r²SCAN) used 9.1 vCPU-minutes.", "A calculation may also rest on runs that weren't added for it."]}}